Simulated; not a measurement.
{"formula": "Mn2PtAu6", "space_group": "C2/m", "property": "Mössbauer parameters", "of": {"nucleus": "197Au"}, "method": {"name": "r²SCAN", "program": "dft", "known_error": "Those of linear gold(I) were 11 to 38% too small, and those of square-planar gold(III) up to 1.9 mm/s off, most of all where the measured one is near zero. These runs use the DFT code's usual PAW data, as the ground state did."}, "notes": ["The hyperfine field rests on the calculated magnetic order, leaves out its orbital and dipolar parts, which can be as large, and isn't given as a value. It has hardly been tested at this nucleus, and may be several times off.", "Spin–orbit coupling is left out, which can move the gradients at and beside Pt and Au. In our tests it moved some heavy elements' by next to nothing, and Bi's in Bi₂Se₃ by over half.", "The gradients are those of the magnetic state, whose order, uneven filling of the orbitals or slight distortion can give a site a gradient or an asymmetry that the structure's symmetry forbids.", "The remaining notes are on the crystal's structure and ground state.", "r²SCAN can give a metal moments that are too large, or that the real one lacks, and can choose the wrong order."], "structure": {"cell": {"a": 12.454, "b": 3.899, "c": 6.527, "beta": 108.11}, "sites": [["Mn", "4i", 0.445, 0, 0.6808], ["Pt", "2a", 0, 0, 0], ["Au", "4i", 0.1039, 0, 0.6612], ["Au", "4i", 0.2179, 0, 0.3373], ["Au", "4i", 0.3349, 0, -0.0014]], "relaxed_in": "r²SCAN", "starting_structure": "a calculated one from the Alexandria database"}, "values": {"sites": {"Au1": {"isomer_shift_mm_per_s": null, "quadrupole_splitting_mm_per_s": 1.22, "Vzz_1e21_V_per_m2": 11.4, "asymmetry": 0.25, "Vzz_axis": "along b", "contact_hyperfine_field_T": null}, "Au2": {"isomer_shift_mm_per_s": null, "quadrupole_splitting_mm_per_s": -0.76, "Vzz_1e21_V_per_m2": -7.1, "asymmetry": 0.28, "Vzz_axis": "at 86° to its shortest bond (to Mn)", "contact_hyperfine_field_T": null}, "Au3": {"isomer_shift_mm_per_s": null, "quadrupole_splitting_mm_per_s": 0.7, "Vzz_1e21_V_per_m2": 6.2, "asymmetry": 0.62, "Vzz_axis": "at 49° to its shortest bond (to Mn)", "contact_hyperfine_field_T": null}}}, "ground_state": {"method": "r²SCAN", "program": "dft", "energy_above_hull_meV_per_atom": 38, "magnetic_order": "antiferromagnetic"}, "notes_on_the_results": {"notes": ["The parameters are for atoms at rest. Velocities are for the γ ray of 77.3 keV. The splitting has the sign of eQVzz, for the ground level's tabulated quadrupole moment Q of +547 mb (Stone, IAEA, INDC(NDS)-0833, 2021). A site's number counts its element's sites in the structure's order.", "At Au1 the isomer shift comes out as +1.26 mm/s.", "At Au1 the calculation gives a contact hyperfine field of size 13.3 T.", "At Au2 the isomer shift comes out as +0.73 mm/s.", "At Au2 the calculation gives a contact hyperfine field of size 77.5 T.", "At Au3 the isomer shift comes out as +0.43 mm/s.", "At Au3 the calculation gives a contact hyperfine field of size 15.1 T.", "By Löwdin's projections in the DFT code, Au1's d orbitals hold 9.74 electrons, and dxy + dx²−y² − (dxz + dyz)/2 − dz² is 0.00, with z along the axis of Vzz; Au2's d orbitals hold 9.75 electrons, and dxy + dx²−y² − (dxz + dyz)/2 − dz² is 0.00, with z along the axis of Vzz; Au3's d orbitals hold 9.73 electrons, and dxy + dx²−y² − (dxz + dyz)/2 − dz² is −0.01, with z along the axis of Vzz. These counts move charge from anions to cations, so they compare only between sites with like neighbours, and to about 0.03 electron. A positive imbalance makes Vzz more positive, but uneven p orbitals, which aren't counted, often outweigh it.", "The isomer shift is against a source in Pt, from the density at the nucleus by a straight line that is fitted to the measured shifts of 12 sites. It misses those by nearly a fifth of their range, so the shift isn't given as a value."]}, "run_times": {"this_property": ["r²SCAN single point with electric field gradients (18 atoms, 624 k-points, spin-polarised): 3.3 min on 16 vCPUs (Intel Xeon).", "r²SCAN single point with electric field gradients on a coarser k-mesh as a check (18 atoms, 308 k-points, spin-polarised): 2.6 min on 16 vCPUs (Intel Xeon).", "r²SCAN single point (18 atoms, 308 k-points, spin-polarised): 99 s on 16 vCPUs (AMD EPYC).", "Together these used 2.0 vCPU-hours."]}}